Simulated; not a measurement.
{"formula": "K2LiPbBr5", "space_group": "Cmc2_1", "property": "orbital make-up of the electronic states", "method": {"name": "r²SCAN+rVV10, with Löwdin's projections of the states", "program": "our DFT code", "known_error": "In our tests on 61 crystals, our DFT code and VASP agreed within 0.05 eV on a centre and 1 point on a share nine times in ten, but another choice of orbitals often changes a share by 10 to 60% of itself, and typically moves a centre by 0.1 eV, or by 0.3 for an early metal's d and 0.7 for a metal's p."}, "notes": ["Our DFT code projects the states on free atoms' orbitals, made orthogonal by Löwdin's method, and our own script averages over energy, so counts and shares are approximate.", "A shell's centre is the mean energy of the middle 80% of its filled states, over all its element's atoms, and its marks are the means around their 10% and 90% points. Its count includes its share of the bonds, so a formally empty shell has one too.", "Energies are from the valence-band top, and states are counted down to −17 eV. A shell may have gaps between its marks, so its centre is a mean and needn't be a level. Weight in a distant band can pull a mark far out, and the centre too.", "The shares of the highest filled and the lowest empty state are means over any states that are degenerate with them. Those within 0.3 eV can differ, since a flatter band nearby can outweigh that state.", "The rest of the states lies in shells that aren't named, such as most elements' outer s, or in no orbital, as between the atoms. Most metals' empty p shells aren't projected on, so their neighbours' counts and shares take in part of that weight.", "These states are calculated without spin–orbit coupling, which would split Br 4p and Pb 6p.", "The remaining notes are on the crystal's structure and ground state.", "Without spin–orbit coupling, the gap in r²SCAN+rVV10 of a halide of Tl or Pb is typically about 10% too narrow.", "With spin–orbit coupling a gap in r²SCAN+rVV10 is usually too narrow, so it needn't be nearer the real one than the gap without."], "caution": "The crystal's structure or ground state is in some doubt; see the notes after the results.", "structure": {"cell": {"a": 4.42, "b": 18.663, "c": 13.579}, "sites": [["K", "4a", 0, 0.1043, 0], ["K", "4a", 0, 0.1249, 0.3528], ["Li", "4a", 0, 0.4546, 0.2566], ["Pb", "4a", 0, 0.1994, 0.6556], ["Br", "4a", 0, 0.0351, 0.6681], ["Br", "4a", 0, 0.2873, 1.0034], ["Br", "4a", 0, 0.3148, 0.3109], ["Br", "4a", 0, 0.3555, 0.6746], ["Br", "4a", 0, 0.4919, 0.9196]], "relaxed_in": "r²SCAN+rVV10", "starting_structure": "a calculated one from the Alexandria database"}, "values": {"filled_shells": {"K 3p": {"electrons_per_atom": 6.0, "centre_eV": -12.13, "lower_mark_eV": -12.2, "upper_mark_eV": -12.0}, "Pb 6s": {"electrons_per_atom": 2.0, "centre_eV": -6.38, "lower_mark_eV": -7.5, "upper_mark_eV": -0.4}, "Pb 6p": {"electrons_per_atom": 1.4, "centre_eV": null, "lower_mark_eV": null, "upper_mark_eV": -1.8}, "Br 4p": {"electrons_per_atom": 5.6, "centre_eV": -1.42, "lower_mark_eV": -2.6, "upper_mark_eV": -0.5}}, "shares_within_0.3_eV_of_the_valence_band_top_percent": {"Br 4p": 84, "Pb 6s": 15, "the rest": 1}, "shares_within_0.3_eV_of_the_conduction_band_bottom_percent": {"Pb 6p": 75, "Br 4p": 11, "the rest": 14}, "shares_of_the_highest_filled_state_percent": {"Br 4p": 83, "Pb 6s": 16, "the rest": 1}, "shares_of_the_lowest_empty_state_percent": {"Pb 6p": 77, "Br 4p": 8, "the rest": 15}}, "ground_state": {"method": "r²SCAN+rVV10", "program": "our DFT code", "energy_above_hull_meV_per_atom": 9, "magnetic_order": "none"}, "notes_on_the_results": {"notes": ["Part of Pb 6p lies far down, among the s bands, which pull its lower mark down to −13.6 eV, and can pull its centre too, which comes out at −3.58 eV, so neither is given as a value.", "The highest energy at which K 3p holds most of the states is −11.90 eV, and the next band begins 4.70 eV above that.", "The remaining notes are on the crystal's structure and ground state.", "The crystal's relaxation moved far from the starting structure."]}, "run_times": {"this_property": ["Our DFT code, r²SCAN+rVV10 single point with density of states (18 atoms, 108 k-points, 676-point k-mesh for the density of states): 2.1 min on 16 vCPUs (Intel Xeon)."]}}